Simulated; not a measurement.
{"property": "binding of a point defect to a dislocation", "host": "AlAs", "host_structure": "zinc-blende", "dislocation": "90° Shockley partial", "burgers_vector": "1/6⟨112⟩, 2.32 Å long", "line": "⟨110⟩", "glide_plane": "{111}", "core": "As core", "form": "glide set, with the double-period reconstruction", "defect": "Ge in place of Al", "series": ["Substitutes for Al, and its vacancy, at the 90° Shockley partial (As core; double period) in AlAs, by defect", "Ge in place of Al at the dislocations of AlAs, by dislocation"], "definition": "The defect's energy in the perfect crystal less that at its best place found at the core, each over the same cell without it, so that a positive value means attraction. The defect is defined by the atoms added and removed, and may take any shape. The main value has the Fermi level at the middle of each method's own gap, and on each side the charge that HSE06 makes stable there, among those found. The cores' own bands keep their filling.", "cell": "A periodic cell of 576 atoms, 16.1 Å long along the line, has two straight dislocations of opposite sign, joined by a ribbon of intrinsic stacking fault. Each lies 20 Å from the nearest other, and the cell was strained to cancel its mean stress, except along the line. The two cores are chemically unlike, and can carry opposite charges, which shifts each one's electrostatic potential. One dislocation takes the defect.", "method": "Plane-wave PAW DFT in our DFT code, at 0 K, with no vibrations or spin–orbit coupling. Every run has a cutoff of 330 eV (the middle of its fade, and below the program's default for many elements), with our DFT code's larger frozen core for As, and Gaussian smearing of 0.01 eV. r²SCAN relaxed the structures, at its own lattice. The values in HSE06 and a dielectric-dependent r²SCAN hybrid (12.1% exact exchange, which is 1/ε∞ in r²SCAN) are single points on those. Each supercell's energy follows our DFT code's search for lower electronic states, magnetic ones included. The reference is a perfect supercell of 576 atoms with the same length along the line. Forces are under 0.02 eV/Å, at the k-point (¼, ¼, ¼). Charged cells have Kumagai and Oba's correction, with r²SCAN's static permittivity (a mean of 10.3), and the two cells are aligned by the potential at the atoms farthest from the cores. A charge counts only where our own test finds its carriers bound to the defect, and not spread through the cell or along a core. A carrier that only a hybrid's own relaxation would trap is missed.", "search": "At the core the learned potential PET-MAD made 65 relaxations, from unlike sites and from random leaps. At each charge of the main search another learned potential relaxed 45 starts. DFT relaxed 69 structures: the lowest of those and some sites picked for their strain or bonding, and at other charges its own lowest and some with a bond opened, and some for their likeness to the crystal's best, and some in or beside the form in which the clean core traps a pair of carriers, and some from forms that were found for like defects or in other cells. The perfect crystal was searched likewise, with 8 in DFT.", "known_errors": "This kind of calculation missed its small check against measurements. In Si, r²SCAN binds neutral O 44% and neutral B 90% more strongly than measured, and neutral Au 53% more weakly, though measurements average over sites. A weaker check of sites, mostly against images of nitride alloys, passed with 9 of 10: in eight cases in GaN, AlN and diamond (four from one experiment) r²SCAN puts the solute on the observed side of the core, as its size alone would, and in GaN it picks the dislocation that gathers more Al, but not the one that gathers more Mg. Binding energies in other hosts, and the charge levels, are unchecked. In 15 repeats, a cell with 1.8 times the atoms changed r²SCAN's binding by 0.025 eV (3%) on average, and by up to 0.08 eV (20%) for a charged dopant in GaAs. In 5, a longer line changed it by 0.016 eV (1%) on average. In 29 random cases, two searches from different seeds, one twice as wide and neither with exchanges of atoms, gave main values within 0.05 eV in 25. For a vacancy and an interstitial in SiC they differed by 0.6 and 0.7 eV (19 and 66%). In 6 cases the energy at some charge differed by over 0.1 eV, so the other charges and the levels are less sure. On 67 bindings in 14 semiconductors, r²SCAN in VASP differed by 0.024 eV (2%) on average, and at most by 0.18 eV (43%), for Cu in InP. That leaves out five in which VASP ended in another spin state, and those in which it gave no value. In 58 tests of r²SCAN, PBEsol and RPBE on small cells, these settings gave forces within 0.5% of those at 600 eV with the default cores.", "doubts": ["A charged defect's binding here includes the electrostatic potential of a charged line, which depends on the distance to the other core, and in a real crystal on its screening.", "Some of these results are doubtful; see the notes after them."], "charge": {"at_the_core": -1, "in_the_perfect_crystal": 1}, "binding_energy_eV": {"r²SCAN": 0.54, "HSE06": 0.27, "dielectric-dependent r²SCAN hybrid": 0.44}, "agreement": "All find attraction. They span 0.27 eV, or 65% of their mean size.", "by_charge": {"+1": {"r²SCAN at the core": "4 As at 2.42–2.44 Å, 0.0 μB", "r²SCAN in the perfect crystal": "4 As at 2.46 Å, 0.0 μB", "binding_eV": {"r²SCAN": -0.06, "HSE06": -0.06}}, "0": {"r²SCAN at the core": "4 As at 2.43–2.46 Å, 1.0 μB", "r²SCAN in the perfect crystal": "4 As at 2.54 Å, 1.0 μB", "binding_eV": {"r²SCAN": 0.7}}, "−1": {"r²SCAN at the core": "4 As at 2.43–2.52 Å, 0.0 μB", "r²SCAN in the perfect crystal": "4 As at 2.61–2.62 Å, 0.0 μB, and metastable, as freeing carriers to a band gains 0.11 eV"}, "−2": {"r²SCAN at the core": "4 As at 2.41–2.52 Å, 1.0 μB, but not stable while the clean core is neutral, so the core itself may hold these carriers", "r²SCAN in the perfect crystal": "not calculated"}, "−3": {"r²SCAN at the core": "4 As at 2.38–2.46 Å, 0.0 μB, but not stable while the clean core is neutral, so the core itself may hold these carriers", "r²SCAN in the perfect crystal": "leaves electrons in a band"}}, "charge_levels": {"about": "Transitions between the charges that count, in eV above the perfect crystal's valence edge, so with no shallow, hydrogen-like ones. HSE06 has only the charges that r²SCAN makes stable, or nearly so, in or near its gap, at the core or in the crystal. The core's are given only within the window in which the clean core stays neutral, as judged by the clean array's bands and by opening a bond to trap two carriers. Here it's narrowed by a deeper trap, which separate runs found by relaxing a guest's charged form without the guest.", "r²SCAN": {"crystal's_gap": 1.81, "in_the_perfect_crystal": {"+1/0": 1.57}, "window": [0.78, 0.96], "at_the_core": "none found", "binding_eV_with_the_Fermi_level_at_the_window's_ends": [0.29, 0.65]}, "HSE06": {"crystal's_gap": 2.09, "in_the_perfect_crystal": {"+1/0": 1.87}, "window": [0.77, 1.23], "at_the_core": {"+1/−1": 0.88}, "binding_eV_with_the_Fermi_level_at_the_window's_ends": [-0.06, 0.64]}}, "by_place": {"about": "r²SCAN's binding at each unlike place that it relaxed, with the charge +1 there and in the perfect crystal. It leaves out 3 where the defect didn't hold that charge or the other dislocation changed, which may be lower.", "columns": ["x from the core's middle (Å)", "y", "the clean site's volume (% over the crystal's)", "nearest atoms", "binding (eV)"], "rows": [[-11.3, -9.3, 0.0, "4 As at 2.46–2.47 Å", 0.02, "between the dislocations"], [-2.1, -6.2, -3.6, "4 As at 2.42–2.44 Å", -0.06], [3.5, -2.9, -2.1, "4 As at 2.42–2.48 Å", -0.14], [4.4, 0.6, -2.3, "4 As at 2.43–2.49 Å", -0.24], [0.1, -2.9, -0.6, "4 As at 2.40–2.54 Å", -0.24], [-1.0, 3.8, 4.8, "4 As at 2.49–2.52 Å", -0.41], [1.0, 0.6, 2.5, "4 As at 2.45–2.54 Å", -0.44]]}, "structures_in_r²SCAN": {"about": "Of the main states. Atoms are given in Å from the guest, with z along the line, and at the core y normal to {111}. The crystal's nearest neighbours are 2.46 Å apart. A Löwdin charge depends on its basis, and suits only a comparison of the two places.", "clean_core": {"period_ang": 8.03, "in_8.03_ang_of_line": {"rings_of_3_4_5_or_7_atoms": {"5": 4, "7": 8}, "atoms_without_their_four_usual_neighbours": {"As bonded to 3 Al and 1 As": 4}}, "shortest_and_longest_bonds_ang": {"Al–As": [2.39, 2.56], "As–As": [2.51, 2.51]}, "least_and_greatest_bond_angle_deg": [94, 133]}, "at_the_core": {"ang_from_the_core's_middle": 4.5, "side": "away from the extra half-plane (stretched)", "clean_site's_Voronoi_volume_percent_over_the_crystal's": 5.1, "clean_site's_neighbours": {"As": 4}, "electron's_potential_energy_at_the_clean_site_over_the_far_atoms'_eV": -0.59, "nearest_atoms": "4 As at 2.43–2.52 Å", "ang_off_its_site": 0.3, "host_atoms_that_moved_over_0.3_bonds": 4, "Lowdin_charge_e": 0.22, "moment_added_to_the_cell_muB": 0.0, "charge_correction_eV": 0.07, "atoms": ["Ge 0.00 0.00 0.00", "As -1.09 -0.81 2.01", "As -1.30 -0.77 -1.91", "As 2.35 -0.77 0.30", "As -0.51 2.47 0.17", "Al -0.86 -3.21 -1.84", "Al 1.81 3.34 0.21", "Al 3.40 0.09 -1.73", "Al -0.05 -0.02 -3.91", "Al -0.84 -3.30 2.13", "Al -0.04 0.09 4.02", "Al -1.85 3.13 -1.85", "As 0.30 -4.10 0.14", "Al 3.40 0.10 2.33", "Al -3.38 0.09 2.40", "Al 2.56 -3.26 0.23", "As 2.96 2.52 -1.80", "Al -1.74 3.32 2.20", "As 2.29 -0.81 -3.68"]}, "in_the_perfect_crystal": {"nearest_atoms": "4 As at 2.46 Å", "ang_off_its_site": 0.0, "host_atoms_that_moved_over_0.3_bonds": 0, "Lowdin_charge_e": 0.28, "moment_added_to_the_cell_muB": 0.0, "charge_correction_eV": 0.07, "atoms": ["Ge 0.00 0.00 0.00", "As -2.32 -0.82 0.00", "As 0.00 2.46 0.00", "As 1.16 -0.82 2.01", "As 1.16 -0.82 -2.01", "Al -1.18 3.28 -2.04", "Al 3.51 0.02 1.99", "Al 3.51 0.02 -1.99", "Al -3.48 0.02 -2.04", "Al -3.48 0.02 2.04", "Al -1.18 3.28 2.04", "Al 1.15 -3.31 1.99", "Al -2.30 -3.31 0.00", "Al 1.15 -3.31 -2.00", "Al 2.36 3.28 0.00", "Al -0.03 0.02 4.04", "Al -0.03 0.02 -4.04"]}}, "notes_on_the_results": {"doubts": ["Atoms over two bonds from the defect moved by up to 1.4 Å, so the core has shifted or been rebuilt, and the value holds for one defect in each 16 Å of line."]}, "run_times": ["r²SCAN relaxation of the host alone in the dipole's cell, with a search for lower electronic states, in our DFT code (576 atoms): 30 s on one H100.", "a search of a defect's sites and shapes, with the learned potential PET-MAD, 2 runs (576 atoms): 133 to 230 s each on 16 vCPUs (AMD EPYC, Intel Xeon).", "r²SCAN relaxation of the defect in the dipole's cell, with a search for lower electronic states, in our DFT code, 69 runs (576 atoms): 27 to 284 s each on one H100.", "relaxations with a learned potential, and not DFT, 9 runs (576 atoms): 3 to 18 s each on one shared H100.", "r²SCAN relaxation of the host after the guest has left, in the dipole's cell, with a search for lower electronic states, in our DFT code, 6 runs (576 atoms): 41 to 268 s each on one H100.", "HSE06 single point of the defect in the dipole's cell, with a search for lower electronic states, in our DFT code, 4 runs (576 atoms): 51 to 54 s each on one H100.", "HSE06 single point of the host alone in the dipole's cell, with a search for lower electronic states, in our DFT code (576 atoms): 49 s on one H100.", "r²SCAN relaxation of carriers that the clean core traps, in the dipole's cell, with a search for lower electronic states, in our DFT code, 2 runs (576 atoms): 32 to 213 s each on one H100.", "HSE06 single point of carriers that the clean core traps, in the dipole's cell, with a search for lower electronic states, in our DFT code (576 atoms): 50 s on one H100.", "dielectric-dependent r²SCAN hybrid single point of the defect in the dipole's cell, with a search for lower electronic states, in our DFT code (576 atoms): 68 s on one H100.", "dielectric-dependent r²SCAN hybrid single point of the host alone in the dipole's cell, with a search for lower electronic states, in our DFT code (576 atoms): 77 s on one H100.", "r²SCAN relaxation of the host alone in the perfect supercell, with a search for lower electronic states, in our DFT code (576 atoms): 24 s on one H100.", "r²SCAN relaxation of the defect in the perfect supercell, with a search for lower electronic states, in our DFT code, 8 runs (576 atoms): 27 to 69 s each on one H100.", "HSE06 single point of the defect in the perfect supercell, with a search for lower electronic states, in our DFT code, 3 runs (576 atoms): 54 to 59 s each on one H100.", "HSE06 single point of the host alone in the perfect supercell, with a search for lower electronic states, in our DFT code (576 atoms): 50 s on one H100.", "dielectric-dependent r²SCAN hybrid single point of the defect in the perfect supercell, with a search for lower electronic states, in our DFT code (576 atoms): 69 s on one H100.", "dielectric-dependent r²SCAN hybrid single point of the host alone in the perfect supercell, with a search for lower electronic states, in our DFT code (576 atoms): 72 s on one H100."]}